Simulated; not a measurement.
{"formula": "WCl4", "space_group": "C2/m", "property": "a calculation that gave no result", "of": "the cohesive energy", "method": {"name": "diffusion Monte Carlo on cohesion, starting from the crystal as relaxed in r²SCAN+rVV10", "program": "Quantum ESPRESSO 7.5", "in_general": "Fixed-node diffusion Monte Carlo on LDA's orbitals with ccECP pseudopotentials, extrapolated from two supercells and two time steps, without vibrations or spin–orbit coupling. In our tests this set-up missed twelve simple crystals' measurements without zero-point energy (Goldzak et al., 2022) by 0.05 eV per atom on average and 0.12 at most. r²SCAN's average was 0.06. This set-up missed some compounds of Ti or later groups' metals by up to 0.8. Quantum ESPRESSO gives the crystal's orbitals and size corrections, and QMCPACK its energy. The free atoms are QMCPACK's on PySCF's orbitals, or PySCF's alone for H, Li, Be, Na and Mg. Our own scripts extrapolate the energies."}, "notes": ["Its times may leave out other runs that it had begun."], "structure": {"cell": {"a": 11.727, "b": 6.435, "c": 8.112, "beta": 131.33}, "sites": [["W", "4g", 0, 0.204, 0], ["Cl", "4i", 0.2211, 0, 0.1849], ["Cl", "4i", 0.3155, 0, 0.8454], ["Cl", "8j", 0.0287, 0.2384, 0.3068]], "relaxed_in": "r²SCAN+rVV10", "starting_structure": "a calculated one from the Materials Project"}, "notes_on_the_results": {"notes": ["The calculation failed on WCl₄ in C2/m. It has almost no gap in LDA, whose orbitals this tool takes, and the tool is set up only for a clear one."]}, "run_times": {"this_calculation": ["Quantum ESPRESSO, LDA ground states without and with the KZK finite-size correction (10 atoms, 4×4×4 k-mesh, 420 Ry cutoff): 13 min on 32 vCPUs (AMD EPYC)."]}}